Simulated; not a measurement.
{"formula": "V3Ni2Ir3", "space_group": "Immm", "property": "orbital make-up of the electronic states", "method": {"name": "r²SCAN, with Löwdin's projections of the states", "program": "our DFT code", "known_error": "In our tests on 61 crystals, our DFT code and VASP agreed within 0.05 eV on a centre and 1 point on a share nine times in ten, but another choice of orbitals often changes a share by 10 to 60% of itself, and typically moves a centre by 0.1 eV, or by 0.3 for an early metal's d and 0.7 for a metal's p."}, "notes": ["Our DFT code projects the states on free atoms' orbitals, made orthogonal by Löwdin's method, and our own script averages over energy, so counts and shares are approximate.", "A shell's centre is the mean energy of the middle 80% of its filled states, over all its element's atoms, and its marks are the means around their 10% and 90% points. Its count includes its share of the bonds, so a formally empty shell has one too.", "Energies are from the Fermi level, and states are counted down to −12 eV, or −17 for V 3d. A shell may have gaps between its marks, so its centre is a mean and needn't be a level. Weight in a distant band can pull a mark far out, and the centre too.", "Densities of states are of both spins, and are converged to about 5%, except beside narrow peaks and in dips. Those at the Fermi level are averaged over about 0.1 eV, so beside a steep edge they take in its tail.", "The rest of the states lies in shells that aren't named, such as most elements' outer s, or in no orbital, as between the atoms. Most metals' empty p shells aren't projected on, so their neighbours' counts and shares take in part of that weight.", "These states are calculated without spin–orbit coupling, which would split Ir 5d.", "The remaining notes are on the crystal's structure and ground state.", "r²SCAN can give a metal moments that are too large, or that the real one lacks, and can choose the wrong order."], "caution": "The crystal's structure or ground state is in some doubt; see the notes after the results.", "values": {"filled_shells": {"V 3d": {"electrons_per_atom": 3.9, "centre_eV": -2.52, "lower_mark_eV": -5.4, "upper_mark_eV": -0.4}, "Ni 3d": {"electrons_per_atom": 8.8, "centre_eV": -2.34, "lower_mark_eV": -4.3, "upper_mark_eV": -1.0}, "Ir 5d": {"electrons_per_atom": 7.9, "centre_eV": -3.77, "lower_mark_eV": -5.8, "upper_mark_eV": -1.2}}, "states_at_the_fermi_level_per_eV_per_atom": 0.85, "mean_states_per_eV_per_atom_in_ranges_from_the_fermi_level": {"−1.5 to 0 eV": 0.99, "−0.3 to 0 eV": 0.76, "0 to 0.3 eV": 1.12, "0 to 1.5 eV": 1.2}, "shares_at_the_fermi_level_percent": {"V 3d": 51, "Ni 3d": 21, "Ir 5d": 21, "the rest": 7}, "states_at_the_fermi_level_per_eV_per_atom_of_its_element": {"V 3d": 1.15, "Ni 3d": 0.73, "Ir 5d": 0.47}}, "structure": {"cell": {"a": 3.589, "b": 3.763, "c": 15.271}, "sites": [["V", "2a", 0, 0, 0], ["V", "4j", 0.5, 0, 0.3667], ["Ni", "4i", 0, 0, 0.2514], ["Ir", "2c", 0.5, 0.5, 0], ["Ir", "4j", 0.5, 0, 0.1289]], "relaxed_in": "r²SCAN", "starting_structure": "a calculated one from the Alexandria database"}, "ground_state": {"method": "r²SCAN", "program": "our DFT code", "energy_above_hull_meV_per_atom": 70, "magnetic_order": "antiferromagnetic", "kind_of_order_is_decided_in_this_method": false}, "notes_on_the_results": {"notes": ["Within 1.5 eV of the Fermi level the density of states, per eV and atom and averaged over about 0.1 eV, is highest (1.59) at +1.45 eV. Within 1.5 eV of the Fermi level it is lowest (0.73) at −0.45 eV.", "The remaining notes are on the crystal's structure and ground state.", "The magnetic order is undecided, since the lowest states are too close to rank with confidence."]}, "run_times": {"this_property": ["Our DFT code, r²SCAN single point with density of states (16 atoms, 300 k-points, 1,620-point k-mesh for the density of states, spin-polarised): 3.4 min on 16 vCPUs (AMD EPYC)."]}}